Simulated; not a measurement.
{"formula": "V5Cu4Si4", "space_group": "I4/m", "property": "relaxed structure and formation energy", "method": {"name": "r²SCAN", "program": "dft", "known_error": "On magnetic metals in our tests, it missed measured formation enthalpies by 0.08 eV per atom and volumes by 2% on average. Its competing phases and elements may have used any of our builds. Put on one zero, their energies agreed within 0.13 meV per atom in nine of ten, but about one magnetic run in fifty ended in another state."}, "notes": ["A learned potential took the relaxation's first steps, and DFT finished it. No distortion of lower symmetry was looked for, except any that an order of spins or orbitals brings, so the crystal may be unstable against one.", "The hull is built from a list of measured and predicted phases of these elements, in the same method. Most of those were relaxed by a learned potential and then loosely by DFT, which in a few left the potential's cell as it was.", "In our tests the cohesive energies of 22 transition metals missed by 0.4 eV per atom on average, and a compound carries its elements' errors in proportion.", "The states at the Fermi level are averaged over about 0.1 eV.", "A label such as V1 counts that element's sites, in the structure's order.", "The formation energy is relative to bcc V, fcc Cu and diamond Si.", "Our list of phases has no other structure of this formula, so none was compared."], "caution": "Some of these results are doubtful; see the notes after them.", "structure": {"cell": {"a": 9.715, "c": 3.471}, "sites": [["V", "2a", 0, 0, 0], ["V", "8h", 0.3072, 0.3772, 0], ["Cu", "8h", 0.105, 0.5864, 0], ["Si", "8h", 0.0642, 0.2436, 0]], "relaxed_in": "r²SCAN", "before_relaxation": {"source": "a guess, made by putting other elements into another crystal's structure, and relaxing or resizing it with learned potentials", "space_group": "I4/m", "cell": {"a": 9.762, "c": 3.443}, "sites": [["V", "2a", 0, 0, 0], ["V", "8h", 0.3058, 0.3745, 0], ["Cu", "8h", 0.1053, 0.5861, 0], ["Si", "8h", 0.0621, 0.2431, 0]]}}, "values": {"formation_energy_eV_per_atom": -0.356, "energy_above_hull_meV_per_atom": 58, "cohesive_energy_eV_per_atom": 4.79, "band_gap_eV": 0.0, "states_at_fermi_level_per_eV_per_atom": 0.43, "unenhanced_sommerfeld_coefficient_mJ_per_K2_per_mol_of_atoms": 1.01, "density_g_per_cm3": 6.3, "volume_Å3_per_atom": 12.6, "magnetic_order": "antiferromagnetic", "kind_of_order_is_decided_in_this_method": false, "net_moment_μB_per_formula_unit": 0.0, "dimensions_of_bonding": 3, "is_polar": false, "nearest_neighbours_Å": {"Cu–Si": 2.28, "V–Si": 2.44}, "neighbours": {"V1": "4 Si at 2.45 Å and 8 V at 2.82 Å [distorted cuboctahedron]", "V2": "5 Si (2 at 2.44, 2 at 2.56 and 1 at 2.69 Å), 4 Cu (2 at 2.76, 1 at 2.83 and 1 at 2.84 Å) and 6 V (2 at 2.82, 2 at 3.14 and 2 at 3.22 Å)", "Cu": "3 Si (2 at 2.28 and 1 at 2.33 Å), 5 Cu (4 at 2.55 and 1 at 2.64 Å) and 4 V (2 at 2.76, 1 at 2.83 and 1 at 2.84 Å) [distorted cuboctahedron]", "Si": "3 Cu (2 at 2.28 and 1 at 2.33 Å) and 6 V at 2.44 to 2.69 Å"}, "shortest_distances_of_other_pairs_Å": {"Si–Si": 3.46}, "lowest_mixture_of_other_formulas": [{"formula": "V5Si3", "space_group": "I4/mcm", "share_of_atoms": 0.615, "formation_energy_eV_per_atom": -0.622, "structure_is_from": "the Materials Project"}, {"formula": "Cu4Si", "space_group": "P2_13", "share_of_atoms": 0.385, "formation_energy_eV_per_atom": -0.081, "structure_is_from": "our own calculations"}], "energy_above_that_mixture_meV_per_atom": 58}, "notes_on_the_results": {"notes": ["The relaxed crystal is itself among the listed phases, one built by analogy with a form of Nb₅Cu₄Si₄.", "The magnetic order is undecided, since the lowest states are too close to rank with confidence. Only some starts reach its moments, and DFT often gives such a metal moments that the real one lacks, so this one's may not be real."]}, "run_times": {"relaxation_and_ground_state": ["The learned potential PET-OMat, first guess at the structure, which DFT may not use (13 atoms): 10 s on 4 vCPUs (AMD EPYC).", "r²SCAN single point, 4 runs (13 atoms): from 19 s to 32 s (both of those: 81 k-points, spin-polarised) on 4 vCPUs (Intel Xeon), summing to 95 s.", "r²SCAN single point, 12 runs: from 11 s (13 atoms, 324 k-points, spin-polarised, light settings) to 8.4 min (26 atoms, 160 k-points, spin-polarised, light settings) on 16 vCPUs, summing to 16 min.", "r²SCAN relaxation, 2 runs (13 atoms, 324 k-points): 10 s (2 steps) and 26 s (5 steps) on 16 vCPUs (Intel Xeon).", "r²SCAN single point with band energies (13 atoms, 625 k-points, bands at 348 k-points, spin-polarised): 2.4 min on 16 vCPUs (Intel Xeon).", "Together these used 5.1 vCPU-hours."]}}